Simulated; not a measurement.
{"formula": "Ag2GeO3", "space_group": "Cmc2_1", "property": "infrared spectrum", "method": {"name": "r²SCAN, from the harmonic vibrations at Γ and the Born charges", "program": "dft", "known_error": "In our tests of r²SCAN on 200 measured infrared and Raman lines of 41 crystals, half of the frequencies were within 1.6% and nine in ten within 7%, soft ones worst, but no intensity was compared with a measurement."}, "notes": ["By symmetry, the optical modes are 8A2, seen in Raman spectra alone; and 9A1 + 7B1 + 9B2, seen in both Raman and infrared spectra.", "Only a few kinds of bond are examined in naming a mode's motion, so it may also stretch others.", "The lines are at their harmonic, transverse frequencies. Stability away from Γ wasn't calculated. Intensities are areas, averaged over directions and for a mole of the formula as it's written. A relative one has the largest as 100, and is null where symmetry forbids the line. Brackets give the direction of the field that is absorbed. Only the main shares of the kinetic energy are given.", "The remaining notes are on the crystal's structure and ground state.", "r²SCAN puts Cu's and Ag's filled d levels too high, so such a compound's gap is typically 0.8 to 1.5 eV too narrow, and can close."], "caution": "The crystal's structure or ground state is in some doubt; see the notes after the results.", "values": {"infrared_active_lines": 25, "strongest_line_cm-1": 717, "its_intensity_km_per_mol": 516, "total_intensity_km_per_mol": 2922, "highest_polar_longitudinal_frequency_cm-1": 808, "lines": [{"frequency_cm-1": 34, "symmetry": "A2", "relative_intensity": null, "raman_active": true, "kinetic_energy": "Ag 96%"}, {"frequency_cm-1": 41, "symmetry": "B1 (∥ a)", "relative_intensity": 0, "raman_active": true, "kinetic_energy": "Ag 90%"}, {"frequency_cm-1": 49, "symmetry": "A1 (∥ c)", "relative_intensity": 7, "raman_active": true, "kinetic_energy": "Ag 69%, O 16%"}, {"frequency_cm-1": 71, "symmetry": "A2", "relative_intensity": null, "raman_active": true, "kinetic_energy": "Ag 77%"}, {"frequency_cm-1": 76, "symmetry": "B1 (∥ a)", "relative_intensity": 3, "raman_active": true, "kinetic_energy": "Ag 78%"}, {"frequency_cm-1": 84, "symmetry": "B2 (∥ b)", "relative_intensity": 2, "raman_active": true, "kinetic_energy": "Ag 96%"}, {"frequency_cm-1": 91, "symmetry": "A1 (∥ c)", "relative_intensity": 1, "raman_active": true, "kinetic_energy": "Ag 84%"}, {"frequency_cm-1": 102, "symmetry": "A1 (∥ c)", "relative_intensity": 2, "raman_active": true, "kinetic_energy": "Ag 66%, Ge 22%"}, {"frequency_cm-1": 106, "symmetry": "B2 (∥ b)", "relative_intensity": 0, "raman_active": true, "kinetic_energy": "Ag 87%"}, {"frequency_cm-1": 112, "symmetry": "A2", "relative_intensity": null, "raman_active": true, "kinetic_energy": "Ag 83%"}, {"frequency_cm-1": 112, "symmetry": "B1 (∥ a)", "relative_intensity": 6, "raman_active": true, "kinetic_energy": "Ag 55%, O 29%, Ge 16%"}, {"frequency_cm-1": 152, "symmetry": "A2", "relative_intensity": null, "raman_active": true, "kinetic_energy": "O 86%"}, {"frequency_cm-1": 158, "symmetry": "B2 (∥ b)", "relative_intensity": 10, "raman_active": true, "kinetic_energy": "Ag 43%, Ge 37%, O 20%"}, {"frequency_cm-1": 178, "symmetry": "A2", "relative_intensity": null, "raman_active": true, "kinetic_energy": "Ge 43%, O 32%, Ag 26%"}, {"frequency_cm-1": 212, "symmetry": "A1 (∥ c)", "relative_intensity": 2, "raman_active": true, "kinetic_energy": "Ge 50%, O 38%"}, {"frequency_cm-1": 242, "symmetry": "B2 (∥ b)", "relative_intensity": 11, "raman_active": true, "kinetic_energy": "O 51%, Ge 44%"}, {"frequency_cm-1": 257, "symmetry": "B1 (∥ a)", "relative_intensity": 1, "raman_active": true, "kinetic_energy": "O 87%"}, {"frequency_cm-1": 258, "symmetry": "B1 (∥ a)", "relative_intensity": 0, "raman_active": true, "kinetic_energy": "O 87%"}, {"frequency_cm-1": 265, "symmetry": "A1 (∥ c)", "relative_intensity": 67, "raman_active": true, "kinetic_energy": "O 66%, Ge 32%"}, {"frequency_cm-1": 288, "symmetry": "A2", "relative_intensity": null, "raman_active": true, "kinetic_energy": "O 98%"}, {"frequency_cm-1": 332, "symmetry": "B2 (∥ b)", "relative_intensity": 9, "raman_active": true, "kinetic_energy": "O 58%, Ge 42%"}, {"frequency_cm-1": 339, "symmetry": "A2", "relative_intensity": null, "raman_active": true, "kinetic_energy": "O 84%"}, {"frequency_cm-1": 367, "symmetry": "B2 (∥ b)", "relative_intensity": 61, "raman_active": true, "kinetic_energy": "O 91%"}, {"frequency_cm-1": 380, "symmetry": "B1 (∥ a)", "relative_intensity": 47, "raman_active": true, "kinetic_energy": "O 86%"}, {"frequency_cm-1": 387, "symmetry": "A1 (∥ c)", "relative_intensity": 2, "raman_active": true, "kinetic_energy": "O 90%"}, {"frequency_cm-1": 449, "symmetry": "A1 (∥ c)", "relative_intensity": 28, "raman_active": true, "kinetic_energy": "O 79%, Ge 21%"}, {"frequency_cm-1": 523, "symmetry": "B2 (∥ b)", "relative_intensity": 38, "raman_active": true, "kinetic_energy": "O 74%, Ge 26%", "motion": "stretches Ge–O"}, {"frequency_cm-1": 717, "symmetry": "B2 (∥ b)", "relative_intensity": 100, "raman_active": true, "kinetic_energy": "O 87%", "motion": "stretches Ge–O"}, {"frequency_cm-1": 741, "symmetry": "A1 (∥ c)", "relative_intensity": 70, "raman_active": true, "kinetic_energy": "O 91%", "motion": "stretches Ge–O"}, {"frequency_cm-1": 746, "symmetry": "B1 (∥ a)", "relative_intensity": 74, "raman_active": true, "kinetic_energy": "O 79%, Ge 21%", "motion": "stretches Ge–O"}, {"frequency_cm-1": 752, "symmetry": "A2", "relative_intensity": null, "raman_active": true, "kinetic_energy": "O 79%, Ge 21%", "motion": "stretches Ge–O"}, {"frequency_cm-1": 770, "symmetry": "A1 (∥ c)", "relative_intensity": 7, "raman_active": true, "kinetic_energy": "O 90%", "motion": "stretches Ge–O"}, {"frequency_cm-1": 797, "symmetry": "B2 (∥ b)", "relative_intensity": 15, "raman_active": true, "kinetic_energy": "O 99%", "motion": "stretches Ge–O"}]}, "structure": {"cell": {"a": 9.841, "b": 6.78, "c": 5.134}, "sites": [["Ag", "8b", 0.1498, 0.093, 0], ["Ge", "4a", 0, 0.3605, 0.502], ["O", "4a", 0, 0.4026, 0.1563], ["O", "8b", 0.1485, 0.2372, 0.5809]], "relaxed_in": "r²SCAN", "starting_structure": "a calculated one from the Open Quantum Materials Database"}, "ground_state": {"method": "r²SCAN", "program": "dft", "energy_above_hull_meV_per_atom": 41, "magnetic_order": "none"}, "notes_on_the_results": {"notes": ["The Born charges, as means over directions and each element's atoms, are 1.35 for Ag, 3.28 for Ge and −1.99 for O. A line's dipole needn't follow from the mean Born charges, since their principal values run from 1.03 to 1.71 for Ag and from −3.36 to −1.16 for O.", "The remaining notes are on the crystal's structure and ground state.", "Another structure of this formula, one from the Materials Project in space group P2_12_12_1, lies 26 meV per atom below the crystal."]}, "run_times": {"this_property": ["r²SCAN DFPT Γ-point phonons, permittivity and Born charges with their ground state (12 atoms, 240 k-points, further k-points of its own for the field's response): 2.7 min on 16 vCPUs (AMD EPYC)."]}}